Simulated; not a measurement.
{"stack_from_the_bottom_up": "Cu(001) | about 15 O atoms per nm² | Cu(001)", "subject": "The electrical resistance and the adhesion of a join that holds foreign atoms, such as an etch, a precursor or the air leaves, as at the floor of a via in a chip's wiring.", "series": ["Conductors on both sides of about 15 O atoms per nm² (what changes is the conductor)", "O between two crystals of Cu(001) (what changes is its amount)"], "method": {"structure": "Plane-wave PAW r²SCAN in our DFT code, at 0 K, with a smooth cutoff centred on 540 eV and no spin–orbit coupling. The slab has 134 atoms and 58 Å², with vacuum beyond it and a dipole correction. Its crystals share one plane lattice, at which each bulk was relaxed along the normal. Each lead's outer planes keep that bulk's spacing, and the upper ones move as one block. The rest was relaxed with 16 k-points in the plane and 0.2 eV of Gaussian smearing, without spin.", "search": "The learned potentials PET-MAD-XS and PET-MAD proposed forms, in 2,160 relaxations and short anneals. Those varied each crystal's translation and twin, the foreign atoms' places, and the number of each lead's atoms at its face (by whole formula units), which come from or go to its bulk. The first, independent searches ended 0.02, 0.05, 0.10 and 0.11 J/m² over PET-MAD's lowest, and others went on from their forms, so a lower one may well exist. r²SCAN relaxed 12 forms, and the lowest that kept both leads' crystals whole is given. The faces, their orientation and the repeat were chosen, and the foreign atoms were kept at the join and from forming a gas's molecules, so their loss wasn't tried.", "resistance": "Landauer transmission at zero bias between two semi-infinite perfect crystals, from plane-wave PAW DFT in our DFT code, in r²SCAN, PBEsol and LDA, all on one structure. The junction's potential comes from a slab of 224 atoms, with about 15 Å or more of each crystal, k-points that span 38 Å or more, a Gaussian smearing of 0.1 eV and no search for lower electronic states. Each crystal's potential comes from a bulk run of its own. The plane waves fade out smoothly around 540 eV in r²SCAN, 510 eV in PBEsol and 540 eV in LDA. The conductance per area, G, is averaged over the electrons' energies at 300 K, with the atoms at rest, and is summed over 74 inequivalent k-points in r²SCAN, on a fixed mesh of 12×12. With G₁ and G₂ the perfect crystals' ballistic conductances, the specific resistance is 1/G − (1/G₁ + 1/G₂)/2, a formula that takes the arriving electrons' directions to be randomised. G is both spins' sum, as if they mixed freely in the crystals. 1 fΩ m² is 10⁻¹⁵ Ω m².", "adhesion": "The work of separation is the least that was found for a cut at the join, with the foreign atoms free to take any place on either face, so a fast crack may need more. The leads' atoms only relax after each such move, though that can rebuild a face. None comes from or goes to the bulk on parting, so the faces keep any vacancies of the join. The potentials relaxed 744 partings, and r²SCAN their best 6. Those came from two independent searches, whose works agreed within 0.01 J/m². They tried other places for the foreign atoms only in cuts that ran among them or within about a plane of the nearest, though then from any depth, and only relaxed the other cuts. Each half keeps the stack's plane lattice, and was shaken and relaxed by r²SCAN, with no other search for reconstructions. The energies are single points with 30 k-points and 0.15 eV of smearing, extrapolated to none, each with a search for lower electronic states, which tries other magnetic orders in r²SCAN only. PBEsol and RPBE use r²SCAN's structures, scaled evenly to their own mean volume of the two leads."}, "checks_and_errors": {"resistance": "This method missed its lab check. On sharp joins of 27 pairs of elemental metals, the main method differed from the resistances measured in cold, mostly sputtered multilayers by a factor of 1.8 on average, with 16 too high, and several off by over threefold. A magnet counted by a quarter of the sum of its two spins' resistances. Without the 4 pairs that mix most in those samples the mean factor was 1.6. Where two pairs' measurements differ by over 75%, it ordered them rightly 83% of the time. Through a layer of h-BN it was many orders of magnitude under the one measurement, whose transferred sheet may not have been in clean contact. We found no usable measurement for a conducting liner, a residue or a compound's join. As a second code, SIESTA with TBtrans repeated 88 of our smaller junctions in PBEsol, on the same structures and by the same formula. Of those, 53 had a liner or residue, and 81 were drawn at random. It gave no result on 2 more. It hadn't finished 2 more. Our DFT code's whole resistance differed from SIESTA's by a median 1.9%, and by at most 17%.", "adhesion": "Works of adhesion missed our lab check, on 12 similar pairs, nearly all with Cu. Clean cells at 0 K differed from the measurements, most of which were made hot, by 99% of their size on average (10 too high).", "our_tests_of_these_stacks": "In 12 stacks, longer leads with refined k-points moved the resistance by under 4%, but by 9% through graphene. In eight, denser k-points moved the work by under 1%. The structure is far less sure. Nearly tied forms have differed twofold in resistance. In ten such joins a repeat of 1.6 to 2 times the area, with nearly the same amount, changed the resistance by a median 11% and by up to 33%. It changed the work by a median 11% and by up to 43%, except that the weakest join's doubled. Those changes include any misses of the searches. In 12 drawn at random, a search of twice the effort from another seed ended over 0.01 J/m² lower twice and higher twice, by up to 0.09 J/m² (about 4% of a typical work). ", "limits": "A join with foreign atoms is in the lowest form that was found with the conductors' faces free to rearrange, and not as a process would leave it. Leads of one conductor are aligned or twinned, so their clean join has no ordinary grain boundary and little or no resistance, whereas two conductors' has its own. The repeat is too small for wide islands. Semilocal functionals can make an oxide or a halide conduct too well."}, "layers_in_r²SCAN": {"lower Cu": {"crystal": "fcc", "surface_cells": 9, "principal_strains_in_the_plane_percent": [0.0, 0.0], "strain_along_the_normal_percent": 0.0}, "O": {"atoms": {"O": 9}, "atoms_per_nm2": 15.6, "range_of_their_heights_A": 2.59}, "upper Cu": {"crystal": "fcc", "surface_cells": 9, "principal_strains_in_the_plane_percent": [0.0, 0.0], "strain_along_the_normal_percent": 0.0, "least_angle_between_its_closest_rows_and_those_of_the_crystal_below_deg": 0}, "the_conductor's_atoms_at_the_join_beyond_two_perfect_faces": -1}, "resistance": {"by_method": {"r²SCAN": {"specific_resistance_fOhm_m2": 3.88, "conductance_per_fOhm_m2": 0.2093, "perfect_crystal's_ballistic_conductance_per_fOhm_m2": 1.11, "percent_of_channels_reflected": 81.2, "specific_resistance_by_spin_fOhm_m2": {"up": 6.75, "down": 9.02}, "change_in_the_resistance_on_every_other_k_point_percent": 0.3}, "PBEsol": {"specific_resistance_fOhm_m2": 3.22, "conductance_per_fOhm_m2": 0.2431, "perfect_crystal's_ballistic_conductance_per_fOhm_m2": 1.11, "percent_of_channels_reflected": 78.2, "specific_resistance_by_spin_fOhm_m2": {"up": 6.43, "down": 6.43}, "change_in_the_resistance_on_every_other_k_point_percent": 0.2}, "LDA": {"specific_resistance_fOhm_m2": 3.28, "conductance_per_fOhm_m2": 0.2397, "perfect_crystal's_ballistic_conductance_per_fOhm_m2": 1.12, "percent_of_channels_reflected": 78.5, "specific_resistance_by_spin_fOhm_m2": {"up": 6.56, "down": 6.56}, "change_in_the_resistance_on_every_other_k_point_percent": 0.7}}, "range_across_methods_as_percent_of_their_mean": 19.1, "what_it_adds_to_a_via_of_10_by_10_nm_in_r²SCAN_ohm": 38.8, "spin": "r²SCAN's resistance is with spin, and with moments of up to 0.3 μB at or near the join. Without spin the same structure has 3.61 fΩ m² (7% less). PBEsol and LDA lost those moments, which may be an artefact of r²SCAN, so the value without spin is the one to compare across methods.", "r²SCAN_without_spin": {"specific_resistance_fOhm_m2": 3.61, "conductance_per_fOhm_m2": 0.2218, "perfect_crystal's_ballistic_conductance_per_fOhm_m2": 1.11, "percent_of_channels_reflected": 80.1, "change_in_the_resistance_on_every_other_k_point_percent": 0.5}}, "adhesion": {"the weakest cut": {"work_of_separation_J_m2": {"r²SCAN": 0.92, "PBEsol": 0.78, "RPBE": 0.2}, "O_atoms_on_each_half": {"lower": 5, "upper": 4}, "outer_layers_of_each_relaxed_half_ending_at_its_face": {"lower": "9 Cu / 8 Cu + 5 O (over 1.2 Å)", "upper": "9 Cu / 9 Cu + 4 O (over 1.0 Å)"}, "work_functions_of_the_parted_faces_in_r²SCAN_eV": {"lower half": 5.28, "upper half": 5.16}}}, "other_low_forms": [{"r²SCAN_energy_over_the_given_form_J_m2": 0.007, "the_conductor's_atoms_at_the_join_beyond_two_perfect_faces": -2, "r²SCAN_specific_resistance_fOhm_m2": 3.44}, {"r²SCAN_energy_over_the_given_form_J_m2": 0.013, "r²SCAN_specific_resistance_fOhm_m2": 3.79, "spin": "Unlike the given form's, its transmission has no moments."}], "with_copper_for_comparison": {"Cu(111) | about 15 O atoms per nm² | Cu(111)": {"specific_resistance_fOhm_m2": {"r²SCAN": 2.24, "PBEsol": 2.09, "LAK": 2.35}, "work_of_separation_J_m2": {"r²SCAN": 0.81, "PBEsol": 0.86}, "notes": ["On parting, 12 Cu of the leads moved by over 1 Å (up to 3.9), and the work includes whatever that rebuilding gains."]}}, "bonds_and_charges_in_r²SCAN": {"O": {"its_atoms": {"O": {"atoms": 9, "mean_bader_charge_e": -1.11, "mean_hirshfeld_moment_muB": 0.01}}, "their_neighbours": {"O-O": {"shortest_A": 2.62}, "O-Cu": {"shortest_A": 1.82, "within_2.38_A": {"for_each_atom": 4.2, "mean_A": 1.95}}}, "the_leads'_atoms_within_its_range_of_heights": {"Cu": {"atoms": 8, "mean_bader_charge_e": 0.69, "mean_hirshfeld_moment_muB": 0.04}}, "the_leads'_atoms_that_it_touches_beyond_that_range": {"Cu": {"atoms": 14, "mean_bader_charge_e": 0.3, "mean_hirshfeld_moment_muB": 0.0}}}, "the leads' deeper relaxed planes": {"lower Cu": {"Cu": {"atoms": 27, "mean_bader_charge_e": 0.0, "mean_hirshfeld_moment_muB": 0.0}}, "upper Cu": {"Cu": {"atoms": 21, "mean_bader_charge_e": 0.01, "mean_hirshfeld_moment_muB": 0.0}}}, "net_bader_charge_e_per_nm2": {"O": -17.3}}, "notes": ["From the bottom up, the repeat's layers of atoms around the O are 9 Cu / 9 Cu / 9 O + 8 Cu (over 2.6 Å) / 9 Cu / 9 Cu, with 1.8, 2.6, 2.5 and 1.8 Å between their mean heights. The plane there that the fewest bonds between the leads' atoms cross has 6% as many as in the lower crystal, counting a bond as fading from 2.6 to 2.91 Å.", "On parting, 5 Cu of the leads moved by over 1 Å (up to 2.4), and the work includes whatever that rebuilding gains.", "In PBEsol and LDA: some or all of the moments that the run started with faded.", "The largest moment between the leads is 0.3 μB in r²SCAN, 0.0 μB in PBEsol and 0.0 μB in LDA.", "r²SCAN found moments of up to 0.3 μB in the stack, counting the slab's far faces. The other methods' single points lost them, so those moments may be an artefact of r²SCAN."], "structure": {"about": "The relaxed slab. Its first 27 atoms and its next 27 are perfect crystal, which the lower and the upper lead continue.", "cell_A": [[7.5851, 0.0, 0.0], [0.0, 7.5851, 0.0], [0.0, 0.0, 39.0]], "atoms_A": [["Cu", 1.264, 1.264, 10.076], ["Cu", 1.264, 3.793, 10.076], ["Cu", 1.264, 6.321, 10.076], ["Cu", 3.793, 1.264, 10.076], ["Cu", 3.793, 3.793, 10.076], ["Cu", 3.793, 6.321, 10.076], ["Cu", 6.321, 1.264, 10.076], ["Cu", 6.321, 3.793, 10.076], ["Cu", 6.321, 6.321, 10.076], ["Cu", 0.0, 0.0, 8.288], ["Cu", 0.0, 2.528, 8.288], ["Cu", 0.0, 5.057, 8.288], ["Cu", 2.528, 0.0, 8.288], ["Cu", 2.528, 2.528, 8.288], ["Cu", 2.528, 5.057, 8.288], ["Cu", 5.057, 0.0, 8.288], ["Cu", 5.057, 2.528, 8.288], ["Cu", 5.057, 5.057, 8.288], ["Cu", 6.321, 6.321, 6.5], ["Cu", 6.321, 1.264, 6.5], ["Cu", 6.321, 3.793, 6.5], ["Cu", 1.264, 6.321, 6.5], ["Cu", 1.264, 1.264, 6.5], ["Cu", 1.264, 3.793, 6.5], ["Cu", 3.793, 6.321, 6.5], ["Cu", 3.793, 1.264, 6.5], ["Cu", 3.793, 3.793, 6.5], ["Cu", 2.662, 3.288, 27.696], ["Cu", 2.662, 0.759, 27.696], ["Cu", 2.662, 5.816, 27.696], ["Cu", 0.134, 3.288, 27.696], ["Cu", 0.134, 0.759, 27.696], ["Cu", 0.134, 5.816, 27.696], ["Cu", 5.191, 3.288, 27.696], ["Cu", 5.191, 0.759, 27.696], ["Cu", 5.191, 5.816, 27.696], ["Cu", 1.398, 2.024, 29.484], ["Cu", 1.398, 7.08, 29.484], ["Cu", 1.398, 4.552, 29.484], ["Cu", 6.455, 2.024, 29.484], ["Cu", 6.455, 7.08, 29.484], ["Cu", 6.455, 4.552, 29.484], ["Cu", 3.926, 2.024, 29.484], ["Cu", 3.926, 7.08, 29.484], ["Cu", 3.926, 4.552, 29.484], ["Cu", 0.134, 0.759, 31.272], ["Cu", 0.134, 5.816, 31.272], ["Cu", 0.134, 3.288, 31.272], ["Cu", 5.191, 0.759, 31.272], ["Cu", 5.191, 5.816, 31.272], ["Cu", 5.191, 3.288, 31.272], ["Cu", 2.662, 0.759, 31.272], ["Cu", 2.662, 5.816, 31.272], ["Cu", 2.662, 3.288, 31.272], ["Cu", 6.323, 6.296, 17.135], ["Cu", 6.316, 1.265, 17.375], ["Cu", 6.366, 3.848, 17.196], ["Cu", 1.264, 6.204, 17.14], ["Cu", 1.255, 1.266, 17.317], ["Cu", 1.262, 3.729, 17.267], ["Cu", 3.803, 6.405, 17.085], ["Cu", 3.767, 1.304, 17.32], ["Cu", 3.767, 3.812, 17.3], ["Cu", 5.065, 5.047, 15.419], ["Cu", 5.057, 0.062, 15.435], ["Cu", 5.042, 2.531, 15.497], ["Cu", 0.003, 5.028, 15.424], ["Cu", -0.005, 0.025, 15.444], ["Cu", 0.001, 2.488, 15.485], ["Cu", 2.527, 5.022, 15.423], ["Cu", 2.528, 0.029, 15.425], ["Cu", 2.541, 2.515, 15.507], ["Cu", 3.793, 3.782, 13.656], ["Cu", 3.795, 6.326, 13.666], ["Cu", 3.79, 1.283, 13.642], ["Cu", 6.323, 3.773, 13.659], ["Cu", 6.323, 6.331, 13.659], ["Cu", 6.318, 1.279, 13.656], ["Cu", 1.266, 3.769, 13.653], ["Cu", 1.262, 6.319, 13.666], ["Cu", 1.267, 1.272, 13.658], ["Cu", 2.527, 2.529, 11.861], ["Cu", 2.528, 5.058, 11.873], ["Cu", 2.528, -0.003, 11.872], ["Cu", 5.058, 2.531, 11.86], ["Cu", 5.059, 5.058, 11.877], ["Cu", 5.056, 0.001, 11.872], ["Cu", 0.0, 2.526, 11.861], ["Cu", 0.0, 5.055, 11.879], ["Cu", 0.001, 0.001, 11.871], ["Cu", 2.756, 2.107, 19.97], ["Cu", 0.18, 6.621, 19.698], ["Cu", 7.576, 3.032, 19.46], ["Cu", 5.531, 0.839, 20.249], ["Cu", 5.021, 3.25, 20.486], ["Cu", 2.452, 4.444, 19.522], ["Cu", 2.869, 7.202, 20.111], ["Cu", 4.974, 5.652, 20.033], ["Cu", 6.483, 7.113, 22.388], ["Cu", 6.423, 4.51, 22.322], ["Cu", 6.314, 2.104, 22.373], ["Cu", 4.004, 7.083, 22.307], ["Cu", 3.945, 4.534, 22.286], ["Cu", 3.86, 1.987, 22.296], ["Cu", 1.514, 7.114, 22.388], ["Cu", 1.399, 4.562, 22.271], ["Cu", 1.303, 1.975, 22.235], ["Cu", 5.207, 5.83, 24.115], ["Cu", 5.155, 3.3, 24.11], ["Cu", 5.181, 0.754, 24.143], ["Cu", 2.699, 5.785, 24.101], ["Cu", 2.617, 3.28, 24.055], ["Cu", 2.659, 0.775, 24.11], ["Cu", 0.165, 5.804, 24.118], ["Cu", 0.124, 3.298, 24.095], ["Cu", 0.153, 0.768, 24.148], ["Cu", 3.924, 4.546, 25.899], ["Cu", 3.913, 2.032, 25.898], ["Cu", 3.924, 7.079, 25.912], ["Cu", 1.402, 4.545, 25.904], ["Cu", 1.394, 2.033, 25.913], ["Cu", 1.412, 7.073, 25.903], ["Cu", 6.454, 4.552, 25.902], ["Cu", 6.45, 2.031, 25.903], ["Cu", 6.467, 7.08, 25.905], ["O", 1.454, 7.424, 18.579], ["O", 3.815, 5.306, 18.64], ["O", 6.585, 5.77, 20.895], ["O", 1.428, 3.247, 20.583], ["O", 6.326, 7.328, 18.715], ["O", 3.92, 0.897, 19.249], ["O", 5.903, 2.86, 18.759], ["O", 1.603, 5.995, 20.789], ["O", 7.242, 0.96, 21.167]]}, "run_times": ["r²SCAN relaxation of a bulk crystal, in our DFT code (1 atoms): 12 s on 16 vCPUs (Intel Xeon).", "r²SCAN relaxation of the bulk crystals on their common plane lattice, in our DFT code (1 atoms): 8 s on 16 vCPUs (AMD EPYC).", "search for the stack's forms with the learned potentials PET-MAD-XS and PET-MAD, 10 runs (134 to 135 atoms): 1,433 to 4,190 s each on 16 vCPUs (AMD EPYC).", "r²SCAN relaxation of the stack, in our DFT code, 12 runs (132 to 135 atoms): 473 to 2,429 s each on 16 vCPUs (AMD EPYC, Intel Xeon).", "r²SCAN single point of a strained bulk crystal, in our DFT code (1 atoms): 15 s on 16 vCPUs (Intel Xeon 6975P-C).", "r²SCAN single point, in our DFT code, 5 runs (58 to 134 atoms): 41 to 136 s each on one H100.", "search for the weakest cut with the learned potentials PET-MAD-XS and PET-MAD, 2 runs (134 atoms): 481 to 609 s each on 16 vCPUs (AMD EPYC).", "r²SCAN relaxation of one of the parted halves, in our DFT code, 12 runs (57 to 77 atoms): 93 to 730 s each on 16 vCPUs (AMD EPYC, Intel Xeon).", "r²SCAN single point, in our DFT code, in which at least one calculation stopped for want of memory, 2 runs: 944 to 1,627 s each on 16 vCPUs (Intel Xeon).", "PBEsol relaxation of a bulk crystal, in our DFT code (1 atoms): 8 s on 16 vCPUs (AMD EPYC).", "PBEsol single point, in our DFT code, 2 runs (58 to 76 atoms): 443 to 903 s each on 16 vCPUs (AMD EPYC, Intel Xeon).", "RPBE relaxation of a bulk crystal, in our DFT code (1 atoms): 8 s on 16 vCPUs (Intel Xeon).", "RPBE single point, in our DFT code, 2 runs (58 to 76 atoms): 381 to 1,312 s each on 16 vCPUs (AMD EPYC, Intel Xeon).", "PBEsol single point, in our DFT code (134 atoms): 34 s on one H100.", "RPBE single point, in our DFT code (134 atoms): 41 s on one H100.", "r²SCAN transmission in our DFT code, 4 runs (223 to 224 atoms): 108 to 296 s each on one H100.", "PBEsol transmission in our DFT code (224 atoms): 228 s on one H100.", "LDA transmission in our DFT code (224 atoms): 257 s on one H100."]}